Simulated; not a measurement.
{"formula": "ZrPS", "space_group": "Immm", "property": "plasma frequency and Fermi velocity", "method": {"name": "r²SCAN", "program": "The DFT code and BoltzTraP2 26.3.1", "known_error": "In our tests on 28 metals, its plasma frequencies missed the measured ones by 13% in the median and were mostly too high, most of all in the magnets Fe and FeSn, at 1.7 and 2.6 times the measured."}, "notes": ["BoltzTraP2 interpolated the bands from 2155 irreducible k-points. The sums over the Fermi surface are at 300 K, without spin–orbit coupling. The plasma frequency is Drude's, unscreened. All electrons are taken to have one mean free path λ, which isn't calculated. Correlations that make electrons heavier are left out."], "values": {"plasma_frequency_eV": 1.75, "rms_fermi_velocity_1e5_m_per_s": 3.55, "resistivity_times_mean_free_path_1e-16_ohm_m2": 62.9, "lowest_plasma_frequency_eV": 0.81, "highest_plasma_frequency_eV": 2.77, "resistivity_times_mean_free_path_along_best_axis_1e-16_ohm_m2": 27.0, "resistivity_times_mean_free_path_along_worst_axis_1e-16_ohm_m2": 237}, "structure": {"cell": {"a": 3.578, "b": 4.912, "c": 12.394}, "sites": [["Zr", "4i", 0, 0, 0.3661], ["P", "4g", 0, 0.2273, 0], ["S", "4j", 0.5, 0, 0.2131]], "relaxed_in": "r²SCAN", "starting_structure": "a calculated one from the Alexandria database"}, "ground_state": {"method": "r²SCAN", "program": "dft", "energy_above_hull_meV_per_atom": 0, "magnetic_order": "none"}, "notes_on_the_results": {"notes": ["The plasma frequency is 2.77 eV along a, 0.91 along b and 0.81 along c, with a root mean square of 1.75. On their own k-mesh, these sums have 0.17 states per eV and atom at the Fermi level.", "The resistivity times λ is 27.0 × 10⁻¹⁶ Ω m² along a, 157 along b and 237 along c, with a harmonic mean of 62.9."]}, "run_times": {"this_property": ["r²SCAN single point with band energies (6 atoms, 384 k-points, bands at 149 k-points): 11 s on 4 vCPUs (AMD EPYC).", "r²SCAN single point with band energies, 6 runs (6 atoms, 384 k-points): from 7 s (bands at 320 k-points) to 15 s (bands at 2,155 k-points) on 16 vCPUs (AMD EPYC), summing to 59 s.", "BoltzTraP2, band interpolation and Boltzmann transport, 4 runs (6 atoms, 5 bands): from 3 s (149 irreducible k-points) to 24 s (2,155 irreducible k-points) on 4 vCPUs (AMD EPYC), summing to 36 s.", "Together these used 19 vCPU-minutes."]}}